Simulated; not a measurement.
{"formula": "CdZrBr6", "space_group": "P-31c", "property": "band gap", "method": {"name": "HSE06, without phonons or spin–orbit coupling, but for the values that name the coupling", "program": "dft", "known_error": "In our tests on 31 oxides and halides of Zn, Cd, Ga, In, Ge, Sn or Sb, HSE06's gap was nearly always narrower than the measured one, by 0.55 eV on average."}, "notes": ["The change that spin–orbit coupling makes to the gap is from HSE06 made self-consistent with it.", "Coordinates of k are in the reciprocal axes of the conventional cell."], "structure": {"cell": {"a": 6.772, "c": 12.474}, "sites": [["Cd", "2a", 0, 0, 0.25], ["Zr", "2c", "1/3", "2/3", 0.25], ["Br", "12i", 0.0204, 0.3485, 0.1258]], "relaxed_in": "r²SCAN+rVV10", "starting_structure": "a calculated one, made by putting other elements into a structure from the Materials Project or the Crystallography Open Database and relaxing it with the learned potential PET-OMat"}, "values": {"band_gap_eV": 3.62, "gap_type": "direct", "valence_top_at": "Γ", "conduction_bottom_at": "Γ", "least_direct_gap_eV": 3.62, "band_gap_with_spin_orbit_eV": 3.48, "least_direct_gap_with_spin_orbit_eV": 3.48}, "ground_state": {"method": "r²SCAN+rVV10", "program": "dft", "energy_above_hull_meV_per_atom": 6, "band_gap_eV": 2.9, "magnetic_order": "none"}, "notes_on_the_results": {"notes": ["The valence bands are as high at a point near k = (0.67, −0.33, 0.17), to within 0.01 eV."]}, "run_times": {"this_property": ["HSE06 single point with band energies, 2 runs (16 atoms): 38 s (12 k-points, bands at 6 k-points) and 40 s (32 k-points, bands at 4 k-points) on 16 vCPUs.", "r²SCAN+SOC single point with band energies (16 atoms, 18 k-points, with a search for the band edges over many further k-points): 18 s on 16 vCPUs (Intel Xeon).", "HSE06+SOC single point with band energies (16 atoms, 12 k-points, bands at 1 k-point): 48 s on 32 vCPUs (AMD EPYC).", "r²SCAN single point, 2 runs (16 atoms): 11 s (32 k-points) and 17 s (75 k-points) on 4 vCPUs (Intel Xeon).", "r²SCAN single point with band energies, 2 runs (16 atoms, 32 k-points): 8 s (bands at 25 k-points) and 16 s (bands at 40 k-points) on 16 vCPUs (Intel Xeon).", "Together these used 59 vCPU-minutes."]}}